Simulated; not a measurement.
{"title": "First ligand exchange, on hydroxylated α-Al₂O₃(0001), with 15.3 bridging OH per nm²: TiCp(NMe₂)₃ binds at O–H and loses NMe₂ as HNMe₂", "sort": "first ligand exchange", "process": "Steps of this sort occur in a precursor's half-cycle of atomic layer deposition. These molecules and this surface are one of many combinations that were calculated for comparison, and need not be a working process.", "equation": "O–H* + TiCp(NMe₂)₃ → O–Ti(C₅H₅)(NMe₂)₂* + HNMe₂", "notation": "A star marks what is bound to the surface. Cp is cyclopentadienyl and NMe₂ is dimethylamido.", "surface": "hydroxylated α-Al₂O₃(0001), with 15.3 bridging OH per nm²", "molecules": ["TiCp(NMe₂)₃, (cyclopentadienyl)tris(dimethylamido)titanium", "HNMe₂, dimethylamine"], "series": [{"series": "on several surfaces: TiCp(NMe₂)₃ binds at X–H and loses NMe₂ as HNMe₂", "what_changes": "the surface", "here": "hydroxylated α-Al₂O₃(0001), with 15.3 bridging OH per nm²"}, {"series": "on hydroxylated α-Al₂O₃(0001), with 15.3 bridging OH per nm²: M(C₅H₅)(NMe₂)₃ binds at O–H and loses NMe₂ as HNMe₂", "what_changes": "the central atom M", "here": "Ti"}, {"series": "on hydroxylated α-Al₂O₃(0001), with 15.3 bridging OH per nm²: a precursor of Ti binds at O–H and loses NMe₂ as HNMe₂", "what_changes": "the rest of the precursor", "here": "TiCp(NMe₂)₃"}], "method": {"slab": "The slab was cut from the bulk crystal, with 4 Al–O₃–Al layers, of which the lowest is held. Each outer Al was replaced by three H. Its back is bare and relaxed. The cell has r²SCAN+rVV10's own lattice constants. For this record DFT relaxed all but the 35 held atoms of the slab's 154 (Al₄₉H₂₁O₈₄), in a periodic cell of 12.58 by 12.58 Å at 120° (1.37 nm²) that is 27.5 Å high. Any DFT that went into making the slab beforehand, as for its lattice constants, was done in our DFT code, another plane-wave PAW code.", "dft": "Plane-wave PAW DFT in VASP 6.6.1, with a cutoff of 500 eV, the Γ point alone, Gaussian smearing of 0.01 eV and a dipole correction. Each gas is one molecule in a box, at the same cutoff. The PAW datasets are VASP's Al, C_GW_new, H_GW, N_GW_new, O_GW_new and Ti_sv_GW, whose projectors are applied in real space on slabs. Structures were converged on r²SCAN+rVV10's own forces, to 0.03 eV/Å unless a doubt says otherwise, by our optimiser, in which a learned potential only chooses the next point. Each energy is then a single point from a fresh start, with its total moment held at a whole number. Where a closed shell on a slab had orbitals that polarise easily, or a narrow gap, a start with opposed moments was tried too, and a triplet if that won, if the gap was narrow or, in r²SCAN+rVV10, if one atom had filled and empty levels close together. A molecule with a small gap was tried at other total moments. Other methods began from r²SCAN+rVV10's moments, and on a slab kept an open shell's total. The lowest state is given, and that search can miss a lower one. The values in HSE06-D3(BJ), rev-vdW-DF2 and RPBE are such single points on r²SCAN+rVV10's structures, and not those methods' own minima or saddles. RPBE has no dispersion term, so can put a state that dispersion binds, as it does a large adsorbed molecule, far too high. Short launches in RPBE start each run, seed its spins, and print the charges of r²SCAN+rVV10's orbitals, which they then hold still. Their energies and forces, of which VASP can warn, aren't used.", "search": "Paths were searched with the potential PET-MAD (PET-MAD-S 1.6, learned from r²SCAN without spin), with D3(BJ) added. From 28 choices of reacting atoms it relaxed 282 poses with the bonds half made, tried to climb from 34 of them to saddles, and drove the bonds from 20 other starts, and found 21 paths, repeats included. The choices were of these sorts: at an OH bonded to two Al, with that group's own hydrogen; at an OH bonded to two Al, with the proton of a neighbour, an OH bonded to two Al; at an OH bonded to two Al, with that group's own hydrogen, from a start that also touches an OH bonded to two Al. A second learned potential made 192 further searches for saddles and relaxed 200 poses of the adsorbed gas. 8 of the lowest paths were then tried in DFT. The record gives one that runs downhill from the gas if there is one, and otherwise the lowest, preferring those without side reactions. Each saddle has a negative curvature in DFT, and was followed down on both sides. A lower path, or another reaction altogether, may exist. Any barrier between the gas and the path's start wasn't searched for in DFT.", "zero_point_terms": "They are harmonic, from the vibrations of 17 atoms at and around the reacting bonds, with all the others held. Each is for r²SCAN+rVV10's own states, and needn't suit a method whose value is between others. None is given for a value whose free molecule isn't wholly among those atoms. DFT's are from central differences of 0.03 Å, which soften the turning of an X–H, so that a free H₂'s or HF's reads up to about 200i cm⁻¹. "}, "known_errors": ["This sort of step missed our check against measurements. Against 4 measured apparent activation energies, of silanes with silica's OH and of water with Al–CH₃, with zero-point terms added, r²SCAN+rVV10 was off by 0.27 eV on average (31% of their mean size), and too low in 2. On the same structures the error was 0.26 eV (30%) in HSE06-D3(BJ), 0.28 eV (33%) in rev-vdW-DF2, 0.48 eV (56%) in RPBE. Of 5 differences over 0.3 eV between those cases, r²SCAN+rVV10 had the right sign in 3, and was off by 0.45 eV (55%) on average. One reference was measured in supercritical CO₂, and one is our slope through two measured rates. No barrier of a metal precursor, or on a nitride, was checked. As a rough test of energies, one molecule's ligand exchanges in r²SCAN+rVV10 released this share of a whole cycle's measured heat, which includes the film's condensation: 72% for Al₂O₃. These checks, and any counts of repeated searches, are from calculations in our DFT code, another code. On our DFT code's structures for 81 cases, VASP's barriers and energies differed from that code's by a mean 0.016 eV in r²SCAN+rVV10 (1.4% of their mean size), by 0.009 eV or less in HSE06-D3(BJ) and RPBE (under 1%), and by 0.031 eV in rev-vdW-DF2 (3%). In the 38 quickest of 64 cases that were repeated whole, r²SCAN+rVV10's values differed by a median 0.013 eV (1%). But three of those searches ended with another path or site, and had values up to fourfold, or 1.5 eV, apart.", "In 97 random steps of this kind, searched with one potential, a second search with twice the tries found a path more than 0.1 eV lower, or one with no barrier, in 16, where barriers averaged 0.9 eV. Three slower ones hadn't ended, and neither search can find a mechanism that wasn't among its routes.", "In our DFT code, a finer k-mesh moved barriers and reaction energies by under 0.01 eV on average (under 1%), and by 0.17 eV at most.", "Energies are electronic ones, extrapolated to no smearing, with no zero-point, thermal or entropy terms and no spin–orbit coupling. They hold for this slab and coverage, and the slab's size wasn't varied for this case."], "doubts": ["Some of these results are doubtful; see the notes after them."], "reacting_bonds": {"site_and_mechanism": "at an OH bonded to two Al, with the proton of a neighbour, an OH bonded to two Al", "bonds_to_form": ["H141–N167", "Ti155–O114"], "bonds_to_break": ["O121–H141"], "bonds_free_to_break_or_stay": ["Ti155–N167"]}, "outcome": "One saddle was found on the path.", "values": [{"quantity": "barrier", "definition": "The energy of the saddle less that of the path's start.", "eV": {"r²SCAN+rVV10": 1.53, "HSE06-D3(BJ)": 1.56, "rev-vdW-DF2": 1.46, "RPBE": 2.0}, "agreement": "The slab's 3 methods with dispersion span 0.10 eV, or 7% of r²SCAN+rVV10's value.", "zero_point_term_to_add_eV": {"r²SCAN+rVV10": -0.11}}, {"quantity": "saddle's energy from the gas", "definition": "The energy of the saddle less that of the reactants apart. It's negative where the saddle lies below the gas's level.", "eV": {"r²SCAN+rVV10": 0.49, "HSE06-D3(BJ)": 0.43, "rev-vdW-DF2": 0.57, "RPBE": 2.69}, "agreement": "The slab's 3 methods with dispersion agree on the sign, and span 0.14 eV, or 29% of r²SCAN+rVV10's value. RPBE, without dispersion, has the same sign as r²SCAN+rVV10."}, {"quantity": "reverse barrier", "definition": "The energy of the saddle less that of the path's end.", "eV": {"r²SCAN+rVV10": 0.08, "HSE06-D3(BJ)": 0.09, "rev-vdW-DF2": 0.11, "RPBE": 0.16}, "agreement": "The slab's 3 methods with dispersion span 0.03 eV.", "zero_point_term_to_add_eV": {"r²SCAN+rVV10": -0.13}}, {"quantity": "largest rise", "definition": "Each method's own largest rise from one state to a later one, between the reactants and the products, among the states that it calculated. In r²SCAN+rVV10 it's from the path's start to the saddle.", "eV": {"r²SCAN+rVV10": 1.53, "HSE06-D3(BJ)": 1.56, "rev-vdW-DF2": 1.46, "RPBE": 2.69}, "agreement": "The slab's 3 methods with dispersion span 0.10 eV, or 7% of r²SCAN+rVV10's value.", "zero_point_term_to_add_eV": {"r²SCAN+rVV10": -0.11}}, {"quantity": "adsorption energy", "definition": "The energy of the path's start less that of the reactants apart. It's negative where the gas binds, before it reacts. Only places near the reacting sites were searched.", "eV": {"r²SCAN+rVV10": -1.04, "HSE06-D3(BJ)": -1.13, "rev-vdW-DF2": -0.89, "RPBE": 0.69}, "agreement": "The slab's 3 methods with dispersion agree on the sign, and span 0.24 eV, or 23% of r²SCAN+rVV10's value. RPBE, without dispersion, has the opposite sign to r²SCAN+rVV10."}, {"quantity": "reaction energy", "definition": "The energy of the products apart less that of the reactants apart. It's negative where the step releases energy. The surface after was relaxed from this path's end, and may not be in its lowest form.", "eV": {"r²SCAN+rVV10": -0.17, "HSE06-D3(BJ)": -0.39, "rev-vdW-DF2": -0.04, "RPBE": 1.18}, "agreement": "The slab's 3 methods with dispersion agree on the sign, and span 0.35 eV, or 206% of r²SCAN+rVV10's value. RPBE, without dispersion, has the opposite sign to r²SCAN+rVV10."}, {"quantity": "reaction energy to the lowest product found", "definition": "The same equation's energy, to the lowest product of a separate search over sites and conformers, which a learned potential proposed and DFT relaxed. No path to that product was calculated. This case's series take this value. Its route or site, before it relaxed: at an OH bonded to two Al, with that group's own hydrogen, from a start that also touches an OH bonded to two Al. In it O114 is bonded to Al110, Al100 and Ti155; O128 is bonded to H151, Al109, Al100 and Ti155; Ti155 is bonded to O114, N185, N167, O128, O121 and C156.", "eV": {"r²SCAN+rVV10": -0.43, "HSE06-D3(BJ)": -0.66, "rev-vdW-DF2": -0.29, "RPBE": 1.19}, "agreement": "The slab's 3 methods with dispersion agree on the sign, and span 0.37 eV, or 86% of r²SCAN+rVV10's value. RPBE, without dispersion, has the opposite sign to r²SCAN+rVV10."}, {"quantity": "reaction energy before anything leaves", "definition": "The energy of the path's end less that of the reactants apart.", "eV": {"r²SCAN+rVV10": 0.4, "HSE06-D3(BJ)": 0.34, "rev-vdW-DF2": 0.47, "RPBE": 2.53}, "agreement": "The slab's 3 methods with dispersion agree on the sign, and span 0.13 eV, or 32% of r²SCAN+rVV10's value. RPBE, without dispersion, has the same sign as r²SCAN+rVV10."}, {"quantity": "desorption energy of what leaves", "definition": "The energy of the products apart less that of the path's end. It includes the surface's relaxation afterwards, and no barrier to it was searched for.", "eV": {"r²SCAN+rVV10": -0.57, "HSE06-D3(BJ)": -0.73, "rev-vdW-DF2": -0.51, "RPBE": -1.34}, "agreement": "The slab's 3 methods with dispersion agree on the sign, and span 0.22 eV, or 39% of r²SCAN+rVV10's value. RPBE, without dispersion, has the same sign as r²SCAN+rVV10.", "zero_point_term_to_add_eV": {"r²SCAN+rVV10": -0.06}}], "rate_constants": {"about": "log₁₀ of rates in s⁻¹ over one saddle at one site, by harmonic transition-state theory. Each takes its method's energies, and r²SCAN+rVV10's quantum vibrations of the atoms that the zero-point terms cover, with those under 50 cm⁻¹ raised to that. The spread is that of the methods with dispersion. It isn't the whole error, since tunnelling, other paths, anharmonic motion and the other atoms' entropy are left out. None is given where a barrier is too low for the theory, or from a molecule that the method binds by under 3kT. They haven't been checked against measurements, and aren't rates of growth or etching.", "tables": [{"of": "From the path's start over the saddle. The molecule can desorb instead, so this doesn't rank gases by how readily they react.", "rates": [{"celsius": 100, "log10_per_second": {"r²SCAN+rVV10": -6.7, "HSE06-D3(BJ)": -7.1, "rev-vdW-DF2": -5.8, "RPBE": null}, "spread_in_decades": 1.3}, {"celsius": 200, "log10_per_second": {"r²SCAN+rVV10": -2.6, "HSE06-D3(BJ)": -2.9, "rev-vdW-DF2": -1.9, "RPBE": null}, "spread_in_decades": 1.0}, {"celsius": 300, "log10_per_second": {"r²SCAN+rVV10": 0.0, "HSE06-D3(BJ)": -0.2, "rev-vdW-DF2": 0.6, "RPBE": null}, "spread_in_decades": 0.8}, {"celsius": 400, "log10_per_second": {"r²SCAN+rVV10": 1.9, "HSE06-D3(BJ)": 1.7, "rev-vdW-DF2": 2.4, "RPBE": null}, "spread_in_decades": 0.7}]}]}, "notes": ["Where two minima follow each other on the path, the saddle between them wasn't located. They can differ in conformation or in bonding.", "HSE06-D3(BJ)'s exact exchange is on VASP's coarser grid (PRECFOCK = Fast). "], "states": {"about": "All of these are r²SCAN+rVV10's, unless a key names another method. An atom's number is its place in the cell, and a bonded neighbour is any atom within about 1.3 times the sum of the covalent radii, which at a saddle can be a mere contact. Energies count from the surface before the step, with any arriving gas far away. An imaginary wavenumber is from DFT's curvature along a direction that the optimiser's model gave, so its size is roughly a lower limit. Stiff vibrations are the harmonic ones above 1300 cm⁻¹, of the atoms around the reacting bonds alone. A slab's gap and edges are those of the whole thin slab at its k-points, surface states and underside included, so they aren't the material's own. Where a molecule has no bound empty level, its LUMO is a state of its box. The dipole is the whole cell's, and is positive where its positive end is on top. Bader's charges are from VASP's smooth valence density, in basins that critic2 found, and in tests lay up to 0.23 e from those of our DFT code (about 6% of Si's, and 10% of H's). Bader's charges are left out where their basins were doubtful, and on a slab with covalent bonds between like atoms, where their signs can mislead. Hirshfeld's are on another scale, and are usually several times smaller. ", "in_order": [{"state": "the surface before the step", "is": "a minimum", "lengths_Å": {"O121–H141": 0.96}, "stiff_vibrations_per_cm": [3805, 3869], "bonded_neighbours_Å": {"O114": "H135 0.96, Al110 1.83, Al100 1.94", "O121": "H141 0.96, Al107 1.82, Al100 1.93", "H141": "O121 0.96"}, "bader_charges_e": {"O114": -1.45, "O121": -1.47, "H141": 0.63}, "hirshfeld_charges_e": {"O114": -0.26, "O121": -0.26, "H141": 0.16}, "gap_eV": {"r²SCAN+rVV10": 4.96, "HSE06-D3(BJ)": 5.6}, "band_edges_from_the_vacuum_eV": {"r²SCAN+rVV10": {"highest_filled": -5.57, "lowest_empty": -0.6}, "HSE06-D3(BJ)": {"highest_filled": -6.36, "lowest_empty": -0.76}}, "dipole_e_Å": 0.85}, {"state": "the arriving gas", "is": "a molecule of TiC₁₁H₂₃N₃", "lengths_Å": {"Ti155–N167": 1.93}, "bonded_neighbours_Å": {"Ti155": "N185 1.92, N176 1.93, N167 1.93, C157 2.41, C156 2.42, C158 2.43, C159 2.44, C160 2.44", "N167": "C168 1.45, C166 1.46, Ti155 1.93"}, "hirshfeld_charges_e": {"N167": -0.25}, "homo_lumo_gap_eV": {"r²SCAN+rVV10": 2.97, "HSE06-D3(BJ)": 3.97}}, {"state": "the path's start", "is": "a minimum", "energy_eV": -1.04, "lengths_Å": {"H141–N167": 2.25, "Ti155–O114": 3.96, "O121–H141": 0.97, "Ti155–N167": 1.96}, "bonded_neighbours_Å": {"O114": "H135 0.96, Al110 1.82, Al100 1.93", "O121": "H141 0.97, Al107 1.82, Al100 1.92", "H141": "O121 0.97", "Ti155": "N185 1.94, N176 1.95, N167 1.96, C158 2.37, C159 2.38, C157 2.38, C156 2.40, C160 2.40", "N167": "C168 1.45, C166 1.46, Ti155 1.96"}, "bader_charges_e": {"O114": -1.47, "O121": -1.49, "H141": 0.65, "Ti155": 1.97, "N167": -1.23, "sum over the atoms from the gas": 0.02}, "hirshfeld_charges_e": {"O114": -0.26, "O121": -0.26, "H141": 0.13, "N167": -0.24}, "gap_eV": {"r²SCAN+rVV10": 3.02, "HSE06-D3(BJ)": 4.02}, "dipole_e_Å": 0.92}, {"state": "intermediate 1", "is": "a minimum", "energy_eV": -0.86, "lengths_Å": {"H141–N167": 2.33, "Ti155–O114": 4.01, "O121–H141": 0.97, "Ti155–N167": 1.95}}, {"state": "the saddle", "is": "a saddle", "energy_eV": 0.49, "lengths_Å": {"H141–N167": 1.28, "Ti155–O114": 2.18, "O121–H141": 1.21, "Ti155–N167": 2.14}, "angles_deg": {"O121–H141–N167": 170, "Ti155–N167–H141": 108, "N167–Ti155–O114": 83}, "imaginary_wavenumber_per_cm": 653, "bonded_neighbours_Å": {"O114": "H135 0.98, Al110 1.90, Ti155 2.18", "O121": "H141 1.21, Al107 1.79, Al100 1.82", "H141": "O121 1.21, N167 1.28", "Ti155": "N176 1.93, N185 1.94, N167 2.14, O114 2.18, C156 2.27, C160 2.46", "N167": "H141 1.28, C166 1.46, C168 1.47, Ti155 2.14"}, "hirshfeld_charges_e": {"O114": -0.31, "O121": -0.31, "H141": 0.07, "N167": -0.18}, "gap_eV": {"r²SCAN+rVV10": 2.81, "HSE06-D3(BJ)": 3.8}, "dipole_e_Å": 0.58, "other_bonds_since_the_reactants": "Al100–O114, Ti155–C157, Ti155–C158 and Ti155–C159 parted"}, {"state": "the path's end", "is": "a minimum", "energy_eV": 0.4, "lengths_Å": {"H141–N167": 1.07, "Ti155–O114": 2.11, "O121–H141": 1.6, "Ti155–N167": 2.25}, "bonded_neighbours_Å": {"O114": "H135 1.01, Al110 1.93, Ti155 2.11", "O121": "Al107 1.76, Al100 1.78", "H141": "N167 1.07", "Ti155": "N176 1.92, N185 1.95, N167 2.25, O114 2.11, C156 2.25, C160 2.47", "N167": "H141 1.07, C166 1.47, C168 1.48, Ti155 2.25"}, "hirshfeld_charges_e": {"O114": -0.32, "O121": -0.37, "H141": 0.07, "N167": -0.14}, "gap_eV": {"r²SCAN+rVV10": 2.79, "HSE06-D3(BJ)": 3.75}, "dipole_e_Å": 0.78, "other_bonds_since_the_reactants": "Al100–O114, Ti155–C157, Ti155–C158 and Ti155–C159 parted"}, {"state": "the surface after the step", "is": "a minimum", "lengths_Å": {"Ti155–O114": 1.82}, "stiff_vibrations_per_cm": [3689], "bonded_neighbours_Å": {"O114": "Ti155 1.82, Al110 1.86, Al100 2.09", "O121": "H135 0.96, Al107 1.82, Al100 1.88", "Ti155": "O114 1.82, N185 1.91, N176 1.95, C156 2.19"}, "hirshfeld_charges_e": {"O114": -0.37, "O121": -0.26}, "gap_eV": {"r²SCAN+rVV10": 2.46, "HSE06-D3(BJ)": 3.42}, "band_edges_from_the_vacuum_eV": {"r²SCAN+rVV10": {"highest_filled": -4.99, "lowest_empty": -2.53}, "HSE06-D3(BJ)": {"highest_filled": -5.41, "lowest_empty": -1.99}}, "dipole_e_Å": 0.6, "other_bonds_since_the_reactants": "O121–H135 formed, and O114–H135, Ti155–C158 and Ti155–C159 parted"}, {"state": "the leaving gas", "is": "a molecule of C₂H₇N", "lengths_Å": {"H141–N167": 1.01}, "bonded_neighbours_Å": {"H141": "N167 1.01", "N167": "H141 1.01, C168 1.45, C166 1.45"}, "bader_charges_e": {"H141": 0.39, "N167": -1.14}, "hirshfeld_charges_e": {"H141": 0.1, "N167": -0.17}, "homo_lumo_gap_eV": {"r²SCAN+rVV10": 5.13, "HSE06-D3(BJ)": 5.61}}]}, "structures": {"about": "Positions in Å of the reacting groups and the atoms that hold them, with the vacuum along +z. The slab is periodic in its plane, so two bonded atoms may be printed a cell apart. The minima and saddles are r²SCAN+rVV10's.", "the path's start": "Al100 1.80 5.18 11.39; Al107 -0.91 4.69 11.72; Al110 2.67 7.79 11.71; O114 1.55 6.67 12.61; O121 0.62 4.23 12.58; H135 1.92 6.37 13.45; H141 0.80 4.53 13.48; Ti155 1.78 6.22 16.54; C156 1.01 8.27 15.54; C157 1.36 8.54 16.89; C158 0.49 7.82 17.73; C159 -0.41 7.09 16.90; C160 -0.09 7.38 15.55; H161 1.52 8.62 14.65; H162 2.18 9.16 17.22; H163 0.51 7.80 18.81; H164 -1.17 6.41 17.25; H165 -0.55 6.94 14.68; C166 1.95 3.46 15.68; N167 1.03 4.60 15.72; C168 -0.34 4.13 15.67; H169 1.94 2.89 16.62; H170 2.97 3.79 15.47; H171 1.66 2.78 14.86; H172 -1.03 4.91 15.35; H173 -0.69 3.73 16.64; H174 -0.42 3.29 14.96; C175 4.24 7.96 15.72; N176 3.59 6.70 16.01; C177 4.62 5.68 16.22; H178 3.57 8.68 15.24; H179 5.12 7.81 15.08; H180 4.63 8.43 16.64; H181 5.08 5.39 15.27; H182 4.20 4.80 16.70; H183 5.41 6.07 16.88; C184 3.08 6.17 19.19; N185 2.21 5.47 18.27; C186 1.30 4.61 18.99; H187 3.76 6.83 18.65; H188 3.68 5.46 19.78; H189 2.51 6.79 19.92; H190 0.64 5.18 19.67; H191 0.66 4.06 18.30; H192 1.84 3.88 19.61", "the saddle": "Al100 1.82 5.05 11.26; Al107 -0.86 4.74 11.74; Al110 2.64 7.77 11.83; O114 1.70 6.91 13.23; O121 0.70 4.51 12.58; H135 1.07 6.19 13.05; H141 1.05 4.58 13.74; Ti155 1.98 6.68 15.38; C156 1.02 8.73 15.41; C157 1.13 9.40 16.66; C158 0.05 9.03 17.46; C159 -0.73 8.10 16.75; C160 -0.15 7.90 15.48; H161 1.57 8.99 14.50; H162 1.93 10.08 16.94; H163 -0.12 9.35 18.48; H164 -1.61 7.60 17.12; H165 -0.58 7.32 14.67; C166 2.19 3.69 15.42; N167 1.22 4.71 15.00; C168 -0.12 4.27 15.42; H169 2.40 3.75 16.50; H170 3.11 3.82 14.86; H171 1.80 2.69 15.20; H172 -0.87 5.02 15.15; H173 -0.19 4.05 16.48; H174 -0.36 3.33 14.89; C175 4.36 8.55 15.57; N176 3.84 7.22 15.34; C177 4.86 6.20 15.54; H178 3.72 9.31 15.09; H179 5.37 8.63 15.15; H180 4.43 8.80 16.64; H181 5.72 6.40 14.88; H182 4.48 5.21 15.30; H183 5.22 6.18 16.58; C184 3.01 6.82 18.23; N185 2.00 6.37 17.29; C186 0.92 5.81 18.08; H187 3.88 7.23 17.73; H188 3.34 5.99 18.88; H189 2.60 7.60 18.89; H190 0.64 6.50 18.89; H191 0.02 5.65 17.48; H192 1.21 4.86 18.55", "the path's end": "Al100 1.80 5.04 11.25; Al107 -0.84 4.75 11.75; Al110 2.63 7.75 11.84; O114 1.70 6.88 13.29; O121 0.71 4.57 12.58; H135 1.16 6.05 13.09; H141 1.42 4.54 14.01; Ti155 2.06 6.78 15.37; C156 1.03 8.77 15.41; C157 1.13 9.44 16.66; C158 0.07 9.04 17.47; C159 -0.70 8.10 16.76; C160 -0.13 7.91 15.50; H161 1.56 9.03 14.50; H162 1.92 10.13 16.94; H163 -0.11 9.36 18.49; H164 -1.57 7.58 17.14; H165 -0.55 7.32 14.69; C166 2.45 3.68 15.58; N167 1.46 4.63 15.07; C168 0.10 4.17 15.42; H169 2.67 3.87 16.63; H170 3.37 3.77 14.99; H171 2.09 2.65 15.47; H172 -0.64 4.91 15.12; H173 0.02 3.97 16.49; H174 -0.10 3.23 14.88; C175 4.36 8.77 15.62; N176 3.86 7.43 15.35; C177 4.88 6.41 15.49; H178 3.74 9.52 15.13; H179 5.39 8.86 15.25; H180 4.40 8.99 16.70; H181 5.73 6.62 14.82; H182 4.48 5.43 15.19; H183 5.26 6.32 16.52; C184 3.06 6.88 18.23; N185 2.07 6.43 17.28; C186 0.99 5.83 18.04; H187 3.93 7.32 17.74; H188 3.41 6.05 18.87; H189 2.64 7.64 18.90; H190 0.68 6.50 18.86; H191 0.11 5.66 17.43; H192 1.30 4.88 18.50"}, "notes_on_the_results": {"doubts": ["What leaves is still bonded at the path's end (Ti155–N167), yet its leaving costs little or nothing. The surface's rearrangement afterwards probably hides that cost, so the desorption energy and the largest rise may be far too low.", "By the surface after the step, O114–H135 parted too. The equation doesn't show that, and the energies include it.", "Another proposed path, which might be lower, came to nothing in DFT. The path has a hump, at which no saddle was found."]}, "run_times": ["search for the step's paths with the learned potential PET-MAD and D3(BJ) (192 atoms): 10,105 s on 16 vCPUs (AMD EPYC).", "first guesses at the step's saddles with the learned potential PET-MAD and D3(BJ) (192 atoms): 811 s on 16 vCPUs (Intel Xeon).", "searches for saddles and their ends with a learned potential, and not DFT, 3 runs (192 atoms): 42 to 366 s each on one shared H100.", "turning groups about their bonds, with no energies: 4 s on 4 vCPUs (AMD EPYC).", "relaxations with a learned potential, and not DFT, 2 runs (182 to 192 atoms): 53 to 92 s each on one shared H100.", "checks of the proposed structures with the learned potential PET-MAD and D3(BJ), 2 runs (192 atoms): 100 to 694 s each on 8 vCPUs (AMD EPYC).", "r²SCAN+rVV10 relaxation in VASP, with the learned potential PET-MAD choosing the steps, 10 runs (154 to 192 atoms): 487 to 8,261 s each on 32 vCPUs (AMD EPYC, Intel Xeon).", "r²SCAN+rVV10 single point in VASP, after a rough start in RPBE, 14 runs (154 to 192 atoms): 422 to 3,983 s each on 32 vCPUs (AMD EPYC, Intel Xeon).", "r²SCAN+rVV10 relaxation of a molecule in VASP, with the learned potential PET-MAD choosing the steps, 3 runs (10 to 38 atoms): 145 to 7,645 s each on 8 vCPUs (AMD EPYC).", "r²SCAN+rVV10 single point of a molecule in VASP, after a rough start in RPBE, 3 runs (10 to 38 atoms): 117 to 717 s each on 8 vCPUs (AMD EPYC, Intel Xeon).", "r²SCAN+rVV10 search for saddles and their ends in VASP, with the learned potential PET-MAD choosing the steps (192 atoms): 41,949 s on 32 vCPUs (AMD EPYC).", "search for the lowest product with the learned potential PET-MAD and D3(BJ) (192 atoms): 1,245 s on 16 vCPUs (AMD EPYC).", "relaxations with the learned potential PET-MAD and D3(BJ) (182 atoms): 380 s on 16 vCPUs (AMD EPYC).", "rev-vdW-DF2 single point in VASP, after a rough start in RPBE, 6 runs (154 to 192 atoms): 317 to 1,366 s each on 16 vCPUs (AMD EPYC, Intel Xeon).", "RPBE single point in VASP, after a rough start in RPBE, 6 runs (154 to 192 atoms): 256 to 901 s each on 16 vCPUs (AMD EPYC).", "HSE06-D3(BJ) single point in VASP, after a rough start in RPBE, 6 runs (154 to 192 atoms): 426 to 17,465 s each on 32 vCPUs (AMD EPYC, Intel Xeon).", "rev-vdW-DF2 single point of a molecule in VASP, after a rough start in RPBE, 2 runs (10 to 38 atoms): 66 to 726 s each on 8 vCPUs (AMD EPYC).", "RPBE single point of a molecule in VASP, after a rough start in RPBE, 2 runs (10 to 38 atoms): 33 to 620 s each on 8 vCPUs (AMD EPYC, Intel Xeon).", "HSE06-D3(BJ) single point of a molecule in VASP, after a rough start in RPBE, 2 runs (10 to 38 atoms): 47 to 4,236 s each on 8 vCPUs (AMD EPYC).", "r²SCAN+rVV10 force constants by finite differences in VASP, 5 runs (154 to 192 atoms): 4,835 to 15,107 s each on 32 vCPUs (AMD EPYC, Intel Xeon).", "r²SCAN+rVV10 force constants by finite differences in VASP, 2 runs (10 to 38 atoms): 1,930 to 9,548 s each on 8 vCPUs (AMD EPYC)."]}